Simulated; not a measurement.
{"step": "CH3C(O)O* + O* → CH2C(O)O* + OH*", "face": "Mo(111)", "about": "Part of a network of reactions for the thermal atomic layer deposition of Mo on itself. The slab was cut from the crystal at rev-vdW-DF2's lattice (a = 3.149 Å), and is 9.7 Å thick, with its lowest 50% of atoms held. In rev-vdW-DF2 its surface energy is 8% above that of the lowest face that was tried, (110). In rev-vdW-DF2's tests of this slab with Cl, CO and an adatom, a finer k-mesh than the energies' moved an energy of adsorption by up to 0.03 eV (1.5%), a wider cell (where the site was the same) by 0.010 eV (0.6%), and more held layers by 0.06 eV (3.7%), where the percentages are of those energies' mean size.", "method": "Plane-wave PAW DFT in our DFT code. rev-vdW-DF2 made the structures and vibrations, from starts that learned potentials proposed, and r²SCAN+rVV10, optB88-vdW and RPBE are single points on those structures. optB88-vdW is close kin to rev-vdW-DF2, so their agreement shows little, and RPBE has no dispersion, so it binds large fragments too weakly. A star marks what is adsorbed. Each fragment is alone in its cell on a clean face, where a film that grows is crowded and rough. Energies are electronic, with no zero-point energy unless they say so. The slab is Mo84, with its lowest 42 atoms held, in a cell of 1.20 nm² by 27.5 Å, with a dipole correction. Its k-mesh is 2×2 shifted for structures and 3×3 shifted for energies, which are extrapolated from a Gaussian smearing of 0.2 eV. Each energy had a search for lower electronic states. rev-vdW-DF2's also tested for a magnet, and the other methods have spin only where it found one. Wavenumbers are with the slab held still, so by the reduced mass the stretch of a bond to one of its atoms is too low, by up to about half where that atom is much the lighter. Reactants and products are each at their lowest found, and apart, from runs that aren't among those timed here. Atoms count as bonded within 1.22 times the sum of their covalent radii plus 0.1 Å, and hollows of different stacking aren't told apart.", "search": "The learned potential PET-MAD began 18 scans and 40 guesses with the bonds half made, and refined the lowest, which it also tried at 24 other places. Another learned potential climbed from 32 copies of the lowest tops. DFT tried 3 of the lowest paths, and a lower one may exist. Moves between sites and conformers are taken to be faster than the step. One calculator jumped between all these structures, which is the likely cause of any warning on its trajectory's energy.", "known_errors": ["Against 15 barriers of small molecules on Ru, Rh, Ir and NiAl, derived from measurements (three are those of functionals that match molecular beams, one of them RPBE), the mean absolute error was 0.41 eV (46% of the mean size) in rev-vdW-DF2, 0.50 (55%) in r²SCAN+rVV10, 0.35 (39%) in optB88-vdW and 0.16 (18%) in RPBE. On average rev-vdW-DF2 put the 7 from the gas 0.56 eV (77%) too low, the 5 splittings on the surface 0.29 eV (31%) too low and the 3 recombinations 0.28 eV (22%) too high. In rev-vdW-DF2, 29 differences between them of over 0.2 eV (0.87 on average) were 58% off, and 86% had the right sign. So rev-vdW-DF2 missed our pass mark (0.2 eV and 25%, with differences under 50% off and 85% right in sign). RPBE met it. Trends between faces are barely tested. No measured case had a halogen, a precursor or a large ligand, or was on Mo or a silicide.", "A random 162 steps were searched again on PET-MAD alone, about three times as hard and from another seed. In rev-vdW-DF2 its top was over 0.1 eV lower (about 14% of a typical barrier) in 24, and that much higher in 11. Only 10 of the lower ones were converged saddles that lead to the products, and those were at most 0.5 eV lower.", "As a test of the program alone, VASP made r²SCAN+rVV10 single points on the same structures for 1099 steps of smaller fragments without spin. Its barriers differed from our DFT code's by a mean 0.004 eV (0.6% of their mean size), and by at most 0.03."], "outcome": "The top is a saddle that was converged on DFT's forces, with a negative curvature along its mode. DFT relaxations from its two sides gave the structures before and after it. Those could stop at 0.05 eV/Å, so either may be a shelf and no true minimum.", "top_above_the_reactants_eV": {"rev-vdW-DF2": 0.66, "r²SCAN+rVV10": 0.66, "optB88-vdW": 0.66, "RPBE": 0.65, "range": "0.01 eV, 2% of their mean size (0.00 eV without RPBE)"}, "reaction_energy_eV": {"rev-vdW-DF2": 0.26, "r²SCAN+rVV10": 0.22, "optB88-vdW": 0.3, "RPBE": 0.27, "range": "0.08 eV, 30% of their mean size (0.08 eV without RPBE)", "signs": "agree"}, "rates": {"about": "By transition-state theory, at kT/h over the highest in free energy of the top and the two sides, with no tunnelling, diffusion or count of equivalent paths. Where two fragments meet, a constant is per site, and is to be multiplied by both coverages. The adsorbate's atoms vibrate harmonically on a rigid slab, with imaginary modes and those under 50 cm⁻¹ raised to that, which understates the entropy of what is loosely bound.", "°C": [200, 300, 400], "forward": {"rev-vdW-DF2_zero_point_change_to_the_top_eV": -0.13, "rev-vdW-DF2_prefactor_over_the_top_at_300_°C_per_s": "4.2e+11", "log10_rate_constant_per_s": {"rev-vdW-DF2": [6.1, 7.0, 7.7], "r²SCAN+rVV10": [6.1, 7.0, 7.7], "optB88-vdW": [6.1, 7.0, 7.7], "RPBE": [6.1, 7.1, 7.8], "range": [0.0, 0.1, 0.1], "range_without_RPBE": [0.0, 0.0, 0.0]}}, "backward": {"rev-vdW-DF2_zero_point_change_to_the_top_eV": -0.08, "rev-vdW-DF2_prefactor_over_the_top_at_300_°C_per_s": "3.3e+12", "log10_rate_constant_per_s": {"rev-vdW-DF2": [9.1, 9.7, 10.1], "r²SCAN+rVV10": [8.7, 9.4, 9.8], "optB88-vdW": [9.6, 10.1, 10.5], "RPBE": [9.4, 9.9, 10.3], "range": [0.9, 0.7, 0.7], "range_without_RPBE": [0.9, 0.7, 0.7]}}}, "in_rev-vdW-DF2": {"apart": {"CH3C(O)O*": "O to 2 Mo; O to 1 Mo", "O*": "O to 4 Mo", "CH2C(O)O*": "C to 2 Mo; C to 1 Mo; O to 1 Mo (×2)", "OH*": "O to 2 Mo"}, "along_the_path": {"before": {"eV_against_the_top_on_the_structures_mesh": -0.57, "parting_C1–H3_Å": 1.11, "forming_H3–O8_Å": 2.36, "bonded": "O to 2 Mo (×2); O to 1 Mo"}, "top": {"eV_against_the_top_on_the_structures_mesh": 0.0, "parting_C1–H3_Å": 1.45, "forming_H3–O8_Å": 1.19, "bonded": "O to 2 Mo (×2); O to 1 Mo"}, "after": {"eV_against_the_top_on_the_structures_mesh": -0.12, "parting_C1–H3_Å": 1.99, "forming_H3–O8_Å": 1.0, "bonded": "O to 2 Mo (×2); O to 1 Mo"}}, "at_the_top": {"bonds_to_the_slab_Å": {"O6–Mo(s)": [2.16, 2.2], "O7–Mo(s)": [2.05], "O8–Mo(s)": [2.02, 2.08]}, "own_bonds_Å": {"C1–H2": 1.09, "C1–H4": 1.09, "C1–C5": 1.41, "C5–O6": 1.34, "C5–O7": 1.29, "H3–O8": 1.19}, "bader_charge_e": -1.82, "bader_charges_e": {"C1": -0.15, "H2": 0.03, "H3": 0.44, "H4": 0.04, "C5": 1.28, "O6": -1.17, "O7": -1.17, "O8": -1.11}, "work_function_eV": {"clean": 4.27, "with_it": 4.25}, "d_band_centre_of_the_bonded_atoms_when_clean_eV": -0.14, "largest_move_of_a_slab_atom_Å": 0.12, "wavenumbers_cm-1": "1139i 106 122 172 226 280 296 331 380 523 589 619 637 682 911 941 998 1186 1249 1276 1373 1514 3025 3113", "structure_Å": "C1 0.00 0.00 2.94; H2 -0.51 -0.90 3.29; H3 0.97 -0.55 2.02; H4 0.64 0.50 3.67; C5 -0.75 0.85 2.11; O6 -1.74 0.33 1.36; O7 -0.48 2.10 1.92; O8 1.76 -1.01 1.25; Mo(s) -2.09 1.11 -0.66; Mo(s) -1.32 -1.35 0.07; Mo(s) -0.41 3.06 0.11; Mo(s) 1.24 -1.81 -0.61; Mo(s) 2.93 0.14 0.07"}}, "run_times": ["a search for a fragment's poses with the learned potential PET-MAD (91 atoms): 1,037 s on 16 vCPUs (Intel Xeon).", "a search for a step's saddles with the learned potential PET-MAD (92 atoms): 534 s on 16 vCPUs (AMD EPYC).", "rev-vdW-DF2 search for a saddle and its ends in our DFT code, with the learned potential PET-MAD choosing the steps (92 atoms): 2,939 s on 16 vCPUs (Intel Xeon).", "rev-vdW-DF2 relaxation of a slab in our DFT code (84 atoms): 71 s on 16 vCPUs (Intel Xeon).", "rev-vdW-DF2 single point on a slab in our DFT code, with a search for lower electronic states, 3 runs (84 to 92 atoms): 73 to 1,069 s each on 16 vCPUs (AMD EPYC, Intel Xeon).", "r²SCAN+rVV10 single point on a slab in our DFT code, with a search for lower electronic states, 2 runs (84 to 92 atoms): 220 to 374 s each on 16 vCPUs (AMD EPYC).", "optB88-vdW single point on a slab in our DFT code, with a search for lower electronic states, 2 runs (84 to 92 atoms): 70 to 109 s each on 16 vCPUs (AMD EPYC).", "RPBE single point on a slab in our DFT code, with a search for lower electronic states, 2 runs (84 to 92 atoms): 63 to 80 s each on 16 vCPUs (AMD EPYC).", "searches for saddles and their ends with a learned potential, and not DFT (92 atoms): 14 s on one shared H100.", "rev-vdW-DF2 force constants of an adsorbate by finite differences in our DFT code, 2 runs (92 atoms): 641 to 1,785 s each on 16 vCPUs (AMD EPYC, Intel Xeon)."]}